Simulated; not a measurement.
{"formula": "Mn3Pd4Sn", "space_group": "I4/mmm", "property": "electric field gradients and quadrupole couplings", "method": {"name": "r²SCAN", "program": "our DFT code", "known_error": "In our tests on 74 crystals, none a known magnet or with a U, 83 quadrupole couplings lay typically 10% from the measured ones, but small ones can be far off, and in four salts with nearly degenerate d orbitals Fe's Mössbauer splittings were mostly 1.6 to 3 times too large."}, "notes": ["The gradients are for atoms at rest. Vzz is the tensor's principal value of largest size. A coupling is the size of eQVzz/h, for the isotope's tabulated quadrupole moment Q (Stone, IAEA, INDC(NDS)-0833, 2021). A site's number counts its element's sites in the structure's order.", "Spin–orbit coupling is left out, which can move the gradients at and beside Sn. In our tests it moved some heavy elements' by next to nothing, and Bi's in Bi₂Se₃ by over half.", "The gradient at Pd is what is left of large parts that cancel. In our repeats of gradients over 0.3 × 10²¹ V/m² that passed our other checks, our DFT code's and VASP's sizes differed by over a quarter at 3 of 36 sites of Pd and 12 of 55 of Pt.", "The remaining notes are on the crystal's structure and ground state.", "r²SCAN can give a metal moments that are too large, or that the real one lacks, and can choose the wrong order.", "r²SCAN's large moments on Mn made several metals' volumes over 5% too large in our tests."], "caution": "Some of these results are doubtful; see the notes after them.", "values": {"sites": {"Mn1": {"Vzz_1e21_V_per_m2": -2.32, "asymmetry": 0.0, "Vzz_axis": "along c", "isotope": "55Mn", "quadrupole_coupling_size_MHz": 18.5, "highest_NQR_line_MHz": 5.55}, "Mn2": {"Vzz_1e21_V_per_m2": -1.27, "asymmetry": 0.0, "Vzz_axis": "along c", "isotope": "55Mn", "quadrupole_coupling_size_MHz": 10.2, "highest_NQR_line_MHz": 3.05}, "Pd": {"Vzz_1e21_V_per_m2": -3.62, "asymmetry": 0.85, "isotope": "105Pd", "quadrupole_coupling_size_MHz": 57.8, "highest_NQR_line_MHz": 15.7}, "Sn": {"Vzz_1e21_V_per_m2": 0.39, "asymmetry": 0.0}}}, "structure": {"cell": {"a": 4.136, "c": 14.559}, "sites": [["Mn", "2a", 0, 0, 0], ["Mn", "4e", 0, 0, 0.2499], ["Pd", "8g", 0, 0.5, 0.1286], ["Sn", "2b", 0, 0, 0.5]], "relaxed_in": "r²SCAN", "starting_structure": "a calculated one from the Alexandria database"}, "ground_state": {"method": "r²SCAN", "program": "our DFT code", "energy_above_hull_meV_per_atom": 33, "magnetic_order": "ferrimagnetic", "kind_of_order_is_decided_in_this_method": false}, "notes_on_the_results": {"notes": ["By Löwdin's projections, Mn1's d orbitals hold 5.44 electrons, and dxy + dx²−y² − (dxz + dyz)/2 − dz² is 0.00, with z along the axis of Vzz; Mn2's d orbitals hold 5.42 electrons, and dxy + dx²−y² − (dxz + dyz)/2 − dz² is −0.01, with z along the axis of Vzz. These counts move charge from anions to cations, so they compare only between sites with like neighbours, and to about 0.03 electron. A positive imbalance makes Vzz more positive, but uneven p orbitals, which aren't counted, often outweigh it.", "At Pd and Sn, a coarser mesh of k-points may change the gradient by up to a quarter, or by 0.04 × 10²¹ V/m² where it is small.", "The gradients are those of the magnetic state, whose order, uneven filling of the orbitals or slight distortion can give a site a gradient or an asymmetry that the structure's symmetry forbids. Where it makes a site's atoms differ, the largest is given. Vzz runs from −1.27 to −1.05 at Mn2 and from −3.62 to −3.06 at Pd. An NQR line leaves out the hyperfine field of that order, which would split it.", "Where the asymmetry is near 1, Vzz's sign and axis say little.", "The remaining notes are on the crystal's structure and ground state.", "The crystal's relaxation moved far from the starting structure.", "The magnetic order is undecided, since the lowest states are too close to rank with confidence.", "In its magnetic order, a distortion shifts atoms by up to 0.03 Å, which is averaged out in the structure that is given."]}, "run_times": {"this_property": ["Our DFT code, r²SCAN single point with electric field gradients, 2 runs (8 atoms, spin-polarised): 73 s (1,728 k-points) and 2.0 min (3,200 k-points) on 16 vCPUs (AMD EPYC).", "Our DFT code, r²SCAN single point (8 atoms, 800 k-points, spin-polarised): 2.4 min on 4 vCPUs (AMD EPYC).", "Together these used 61 vCPU-minutes."]}}